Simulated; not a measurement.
{"formula": "Cs2KP", "space_group": "P6_3/mmc", "property": "refractive index and optical absorption", "method": {"name": "r²SCAN+rVV10 by independent particles, moved to HSE06's gap, without excitons, local fields, phonons or spin–orbit coupling", "program": "dft", "known_error": "In our tests on 54 crystals with direct gaps over 1.2 eV, it missed the refractive index measured below the gap by 3% on average, while Abbe numbers were about a quarter too high, and absorption near the edge was often only half the measured."}, "caution": "The crystal's structure or ground state is in some doubt; see the notes after the results.", "structure": {"cell": {"a": 5.756, "c": 11.297}, "sites": [["Cs", "4f", "1/3", "2/3", 0.5846], ["K", "2b", 0, 0, 0.25], ["P", "2c", "1/3", "2/3", 0.25]], "relaxed_in": "r²SCAN+rVV10", "starting_structure": "a calculated one from the Alexandria database"}, "values": {"refractive_index_at_long_wavelengths": 2.61, "electronic_permittivity": 6.8, "refractive_index_at_589_nm": 2.68, "refractive_index_at_589_nm_by_polarisation": {"across c": 2.46, "along c": 3.24}, "birefringence_at_long_wavelengths": 0.036, "birefringence_at_589_nm": 0.787, "abbe_number": null, "onset_of_direct_absorption_at_1_per_μm_eV": 1.21, "onset_above_band_gap_eV": 0.41, "onset_of_direct_absorption_at_10_per_μm_eV": 1.62, "direct_absorption_at_589_nm_per_μm": 67, "efficiency_of_an_ideal_solar_cell_0.5_μm_thick_by_direct_absorption_percent": 18.1}, "ground_state": {"method": "r²SCAN+rVV10", "program": "dft", "energy_above_hull_meV_per_atom": 0, "magnetic_order": "none"}, "notes_on_the_results": {"notes": ["Every transition is moved up by 0.35 eV, which makes the least direct gap 1.02 eV, as in HSE06. The band gap in HSE06 is 0.80 eV, and without phonons nothing is absorbed between the two.", "The transition across r²SCAN+rVV10's least direct gap, at Γ, is forbidden or nearly so: its Kane energy 2|p|²/m is under 0.01 eV. The first transition at that point whose mean Kane energy is 1 eV or more lies 0.38 eV higher.", "Some polarisation reaches 1 per μm at 1.10 eV, and at 1.40 eV all of them do, a spread of 0.31 eV. By axis, it is first reached at 1.40 eV across c and 1.10 eV along c.", "Up to 8 eV, the mean ε₂, smoothed by 0.1 eV, has peaks of 12 at 2.0 eV, 8.1 at 3.9 eV and 2.5 at 6.4 eV.", "Light of 589 nm lies above the direct gap, so the index there is the real part of a complex one, which we haven't tested and which can change fast with the wavelength. The mean index doesn't rise from 656 nm to 486, where it is 3.65 and 1.10, so it has no Abbe number.", "Sunlight (AM1.5G) offers 54.4 mA/cm² above the band gap of 0.80 eV, of which a film 500 nm thick on a mirror, with no reflection at its front, absorbs 38.6 by direct transitions. With only the radiative loss of a perfect absorber with that gap, a film's efficiency would be 18.1%.", "The onsets share the error of HSE06's gap. In our tests on 27 semiconductors to which it gave under 1 eV, HSE06 missed the measured gap by 0.2 eV on average.", "The remaining notes are on the crystal's structure and ground state.", "In r²SCAN+rVV10, a gap as narrow as this crystal's is often half the real one, or less."]}, "run_times": {"this_property": ["HSE06 single point with band energies (8 atoms, 75 k-points, bands at 5 k-points): 14 s on 16 vCPUs (AMD EPYC).", "r²SCAN+rVV10 single point with independent-particle optics (8 atoms, 144 k-points, 87 bands, k·p interpolation between the k-points): 23 s on 4 vCPUs (AMD EPYC).", "r²SCAN+rVV10 single point with independent-particle optics (8 atoms, 144 k-points, 1 k-point for the optics, 15 empty bands): 13 s on 4 vCPUs (AMD EPYC).", "Together these used 6.1 vCPU-minutes."]}}